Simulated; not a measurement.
{"formula": "LaO2", "space_group": "P-1", "property": "orbital make-up of the electronic states", "method": {"name": "r²SCAN, with Löwdin's projections of the states", "program": "our DFT code", "known_error": "In our tests on 61 crystals, our DFT code and VASP agreed within 0.05 eV on a centre and 1 point on a share nine times in ten, but another choice of orbitals often changes a share by 10 to 60% of itself, and typically moves a centre by 0.1 eV, or by 0.3 for an early metal's d and 0.7 for a metal's p."}, "notes": ["Our DFT code projects the states on free atoms' orbitals, made orthogonal by Löwdin's method, and our own script averages over energy, so counts and shares are approximate.", "A shell's centre is the mean energy of the middle 80% of its filled states, over all its element's atoms, and its marks are the means around their 10% and 90% points. Its count includes its share of the bonds, so a formally empty shell has one too.", "What a shell has below the lowest energy that is counted, as in the 2s bands of N, O and F, is left out, so its count can be short.", "Energies are from the valence-band top, and states are counted down to −12 eV. A shell may have gaps between its marks, so its centre is a mean and needn't be a level. Weight in a distant band can pull a mark far out, and the centre too.", "The shares of the highest filled and the lowest empty state are means over any states that are degenerate with them. Those within 0.3 eV can differ, since a flatter band nearby can outweigh that state.", "The rest of the states lies in shells that aren't named, such as most elements' outer s, or in no orbital, as between the atoms. Most metals' empty p shells aren't projected on, so their neighbours' counts and shares take in part of that weight.", "The d shell of La is wide enough to take in part of the neighbours' states, so its weight in the filled states can be too high.", "The f shell of La is empty in the free atom, so its count is mixed in from other states, and its weight in the filled states depends much on the projection.", "The remaining notes are on the crystal's structure and ground state.", "Where the moments lie on non-metals, the gap in r²SCAN can be far narrower than a hybrid functional's.", "r²SCAN can choose the wrong magnetic order, or give one to a crystal that really has none."], "caution": "The crystal's structure or ground state is in some doubt; see the notes after the results.", "values": {"filled_shells": {"La 5d": {"electrons_per_atom": 1.1, "centre_eV": -1.69, "lower_mark_eV": -3.3, "upper_mark_eV": -0.8}, "La 4f": {"electrons_per_atom": 0.2, "centre_eV": -0.91, "lower_mark_eV": -2.0, "upper_mark_eV": -0.3}, "O 2p": {"electrons_per_atom": 4.5, "centre_eV": -1.8, "lower_mark_eV": -6.1, "upper_mark_eV": -0.4}}, "shares_within_0.3_eV_of_the_valence_band_top_percent": {"O 2p": 89, "La 4f": 4, "La 5d": 2, "the rest": 5}, "shares_within_0.3_eV_of_the_conduction_band_bottom_percent": {"O 2p": 94, "La 5d": 3, "La 4f": 1, "the rest": 2}, "shares_of_the_highest_filled_state_percent": {"O 2p": 93, "La 4f": 3, "La 5d": 1, "the rest": 3}, "shares_of_the_lowest_empty_state_percent": {"O 2p": 92, "La 5d": 5, "La 4f": 1, "the rest": 2}, "other_spins_edge_below_the_valence_band_top_eV": 0.16, "other_spins_edge_above_the_conduction_band_bottom_eV": 3.5, "top_and_bottom_have_opposite_spins": false}, "structure": {"cell": {"a": 3.952, "b": 6.009, "c": 7.028, "alpha": 67.08, "beta": 74.56, "gamma": 88.49}, "sites": [["La", "1a", 0, 0, 0], ["La", "2i", 0.3592, 0.4173, 0.2987], ["O", "2i", 0.1306, 0.96, 0.5447], ["O", "2i", 0.159, 0.3787, 0.6793], ["O", "2i", 0.4868, 0.2302, 0.0439]], "relaxed_in": "r²SCAN", "starting_structure": "a calculated one from the Alexandria database"}, "ground_state": {"method": "r²SCAN", "program": "our DFT code", "energy_above_hull_meV_per_atom": 70, "magnetic_order": "ferromagnetic", "kind_of_order_is_decided_in_this_method": false}, "notes_on_the_results": {"notes": ["The remaining notes are on the crystal's structure and ground state.", "The crystal lies 70 meV per atom above another structure of this formula, one built by analogy with a form of NdO₂, in space group C2/m.", "The magnetic order is undecided, since the lowest states are too close to rank with confidence.", "The gap depends on the order: in r²SCAN and on the same k-points, another state, with opposed spins and no net moment, has a gap that is 0.08 eV wider."]}, "run_times": {"this_property": ["Our DFT code, r²SCAN single point with density of states (9 atoms, 240 k-points, 1,350-point k-mesh for the density of states, spin-polarised): 78 s on 16 vCPUs (AMD EPYC)."]}}